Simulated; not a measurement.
{"title": "A matched pair for the selective deposition of Ru: Ru(tmm)(CO)₃, with SiMe₃(NMe₂) as the inhibitor, on Co(0001) and on SiO₂", "precursor": "Ru(tmm)(CO)₃ [tricarbonyl(trimethylenemethane)ruthenium]", "inhibitor": "SiMe₃(NMe₂) [(dimethylamino)trimethylsilane]", "co-reactant": "H₂ [hydrogen]", "series": ["Selective deposition: Ru(tmm)(CO)₃ [tricarbonyl(trimethylenemethane)ruthenium], after SiMe₃(NMe₂) [(dimethylamino)trimethylsilane], on two surfaces. The first is each member in turn, and the second is amorphous SiO₂ with 4.1 OH per nm²", "Selective deposition: each precursor, after SiMe₃(NMe₂) [(dimethylamino)trimethylsilane], on two surfaces. The first is bare Co(0001), and the second is amorphous SiO₂ with 4.1 OH per nm²", "Selective deposition: Ru(tmm)(CO)₃ [tricarbonyl(trimethylenemethane)ruthenium], after each inhibitor, on two surfaces. The first is bare Co(0001), and the second is amorphous SiO₂ with 4.1 OH per nm²"], "method": "Plane-wave PAW DFT, on periodic slabs. Learned potentials quenched any glass and proposed the poses and paths, and r²SCAN+rVV10 refined the lowest, so it gives the structures, bond lengths and charges. The other functionals' energies are single points on those structures, with hybrids only where the slab has a gap. A lower pose or path may exist, and only a few sorts of first reaction were searched. On a layer those were up to three sorts at what is left of the surface, and one attack on the inhibitor.", "known_errors": "Such calculations failed our test of whether they predict a measured selectivity. A kinetic rule, which we fixed beforehand, turned their energies into a call of growth on one surface, on the other, or with no selectivity. It was right for 22 of 50 published cases (44%), where always saying “no selectivity” is right for 25. Of the 25 selective cases it got 6 and had 3 backwards, and it called 9 of the other 25 selective. Where all the functionals agreed it was right for 19 of 38. On 24 further cases it got 11, as does that same guess. This tests the slabs, the energies and that rule together, and says nothing of any one energy's accuracy. The simpler comparisons of rates that are given here weren't tested themselves, and neither they nor the methods' agreement should be read as a forecast of whether or where a film grows. Each surface is one small, ideal patch, which is taken to stay as it is. A rate is that of the most reactive site that was found, however scarce, so a face with few such sites can seem as reactive as one with many. Steps, grain boundaries, dirt, later reactions, the precursor's decomposition in the gas and the growth of nuclei are left out, so a ratio of first steps' rates isn't a film's selectivity. This method's transition states missed our check against measurements: r²SCAN+rVV10 put 18 of 19, mostly of small molecules on silicon and metals, lower against the gas than experiments do, and was off by 0.38 eV on average (76% of their mean size, or 3.7 decades in a rate at 250 °C), and rev-vdW-DF2 by 0.30 eV (59%). A second check judged r²SCAN+rVV10's mean errors by pass marks that we fixed beforehand. Its measurements are mostly of small molecules, and its desorptions mostly of weakly bound ones, near 200 K. The 55 free-energy barriers to desorption from metals were 22% off, mostly too high, which passes, but is no better than guessing one value for all (rev-vdW-DF2 was 30% off, mostly too low, and misses). Without Au and Ag r²SCAN+rVV10's error is 32%, which would miss. The 31 on bare oxides and graphite were 18% off, which passes (rev-vdW-DF2 was 29% off, and misses). The 20 prefactors of desorption were 1.5 decades off, mostly too high, which only just passes, but is no better than guessing one value for all. The 16 free-energy barriers to a first reaction on metals were 26% off, mostly too low, which misses (rev-vdW-DF2 was 26% off, mostly too low, and misses). The 14 free-energy barriers to a layer's decomposition on metals were 51% off, mostly too high, which misses, and is no better than guessing one value for all (rev-vdW-DF2 was 50% off, and misses). The worst was four times too high, in a perfect layer that left its fragments no free site, and 3 more layers gave no value. The 10 chances that a precursor reacts at a collision were 4.2 decades off, too high in 8, which misses, and is no better than guessing one value for all (rev-vdW-DF2 was 4.0 decades off, too high in 8, and misses). About half of those references are our estimates from the dose that saturates a face, whereas the calculation is for its best site. The 12 chances that H₂ or CH₄ reacts at a collision with a metal were 1.6 decades off, too high in 12, which passes (rev-vdW-DF2 was 1.0 decades off, too high in 10, and passes). The 43 full layers' densities were 27% off, which misses. On metals the outcome was right for 42 of 43 molecules that react on heating, and 18 of 27 that leave whole, which misses. Another 5 of its slowest cases hadn't ended. No rate was checked for a precursor of Mo, Ru or Hf, on a native oxide, or for any precursor on a layer. The SiO₂ slab isn't in its lowest form. The values here count from the slab as it was prepared, unless they say otherwise.", "definitions": "Energies are electronic ones, in eV, with no zero-point term. A binding energy, a top and a reaction energy count from the surface and the molecule apart, and are negative where they lie lower. A reaction's top is its highest saddle, or what stands in for one, and its products may lie higher still. Its barrier is that top above the whole molecule's bound state, as it's given. No barrier was searched between that state and the gas or a path's start, so the desorption barrier is taken as the binding's size. A reaction's values are those of the site where its path was followed, and its product may lie lower at another. A table of the fastest reaction's rates takes each method's own fastest at each temperature. But on a layer each reaction's way in from the gas was followed too, and gives the top where it's the harder step. A layer's loss counts from the intact layer, with any co-reactant apart. It's that of one of the better-held molecules, so a weaker one may go sooner, and the last ones later. A method that has no value for it is given r²SCAN+rVV10's in the fates. Those and the uptakes are a freshly dosed layer's, before any co-reactant. A star marks what is bound to the surface, and ·H a molecule or ligand that has taken up a hydrogen.", "rates": {"about": "Rates are by transition-state theory, from each named method's energies on r²SCAN+rVV10's structures, with a value for each temperature. The spread is the range of the methods' logarithms. rev-vdW-DF2 and optB88-vdW are close kin, so their agreement shows little. Gases are ideal, with their translation, rigid rotation, symmetry number and spin. Calculated vibrations are r²SCAN+rVV10's harmonic ones, of the whole molecule and of the surface's light atoms that it engages. A small imaginary one counts as real, and any under 50 cm⁻¹ is raised to that. Estimated vibrations come from a rule of ours, which turns a gas's rigid motions into soft vibrations and is fitted to calculated ones, so their prefactors are only typical ones. On 919 calculated states, most of them outside that fit, it misses the free energy's thermal part by 12% on average (about 13-fold in a rate at 280 °C), and by far more with bulky ligands, so it's shifted to match a like calculated state where there is one. For a bulky precursor that is bonded or reacting on an insulator's layer, that shift instead comes from fits of ours to how tightly its structure is held, made on about 4,000 calculated states. With each face left out in turn, they miss those states' thermal part by 5% on average (about threefold in a rate at 250 °C). They're less sure in the most crowded states, and at a top that is no saddle. On a conductor's layer the same fits are used, and are less sure, since they were made on insulators. They're corrected there by half of their mean miss on the clean face, for that precursor or else for others. Every site is taken to cover 0.2 nm², to match the calculated one, to ignore its neighbours and to trap each molecule that strikes it while it's empty. Desorption follows from that by detailed balance. “At once” marks a constant over kT/h, about 10¹³ s⁻¹, where this theory fails and no spread is given. A reaction's rate is how fast an unreacted site is converted for good, if that were its only reaction. A product can fall back until its by-product leaves, or until a further step uses it up, which is assumed to take a second. Only the time that a site spends unreacted is counted, so a rate can exceed that step's. A layer's group that leaves as a molecule counts as lost only once it's in the gas. An H atom that splits off an arriving molecule on a metal is assumed not to return. The rate includes the wait for a molecule, so it can't exceed the collisions, and methods that all reach that limit may still differ on the barrier. Tunnelling, other conformers and a weakly bound molecule's free gliding are left out, so the spread isn't the whole error. These are single steps on an ideal face, and not rates of growth.", "celsius": [150, 250, 350], "pressures_Pa": {"precursor": 10, "inhibitor": 100, "co-reactant": 100}}, "surfaces": {"Co(0001)": {"is": "bare Co(0001)", "work_function_eV": {"r²SCAN+rVV10": 5.11}}, "SiO₂": {"is": "amorphous SiO₂ with 4.1 OH per nm²", "note": "This is one patch of 1.5 nm² of one glass, whose sites differ from each other and from other patches'. It has strained small rings, and hollows about 5 Å deep.", "its_form_here": "These are the values of another form of the surface, 0.02 eV below the prepared one in r²SCAN+rVV10, to which it relaxed once a molecule was taken off.", "slab's_band_edges_from_the_vacuum_eV": {"r²SCAN+rVV10": {"highest_filled": -7.92, "lowest_empty": -1.73}, "HSE06-D3(BJ)": {"highest_filled": -8.86, "lowest_empty": -1.55}}}}, "precursor_on_the_clean_surfaces": {"Co(0001)": {"cell": "0.84 nm², 64 atoms before the gas, 3×3 k-points and 540 eV", "doubts": ["Some of these results are doubtful; see the notes after them."], "whole_molecule": {"held_by": "7 bonds between its C and the face's Co and 4 bonds between its Ru and the face's Co", "shortest_distances_Å": {"its C to the face's Co": 1.92, "its Ru to the face's Co": 2.51}, "its_most_stretched_bond": "Ru–C, by 59%", "bader_charge_of_the_bound_molecule_e": -1.23, "binding_energy_eV": {"r²SCAN+rVV10": -3.01, "rev-vdW-DF2": -2.68, "optB88-vdW": -2.54, "spread": "0.47 eV (16%)"}, "vibrations": "calculated", "desorption": {"log10_prefactor_per_second_at_250_C": 18.6, "log10_rate_constant_per_second": {"r²SCAN+rVV10": [-17.8, -10.9, -6.1], "rev-vdW-DF2": [-13.8, -7.6, -3.4], "optB88-vdW": [-12.2, -6.3, -2.3], "spread": [5.6, 4.6, 3.8]}}}, "fastest_reaction_by_r²SCAN+rVV10_at_250_C": {"equation": "Ru(tmm)(CO)₃ → C₇H₅O₃Ru* + H*, by C–H scission", "doubts": ["Some of these results are doubtful; see the notes after them."], "sort": "scission of one of its C–H bonds", "lengths_at_its_top_Å": {"C–H, parting": 1.73}, "bader_charge_of_the_gas's_atoms_at_its_end_e": -1.85, "reaction_energy_eV": {"r²SCAN+rVV10": -2.9, "rev-vdW-DF2": -2.62, "optB88-vdW": -2.41, "spread": "0.49 eV (17%)"}, "vibrations": "calculated and estimated", "log10_prefactor_per_second_at_250_C": 13.3, "notes_on_the_results": {"doubts": ["By r²SCAN+rVV10 at 250 °C its H could return within a second, so its rate holds only if that H is carried off."]}}, "other_reactions": [{"equation": "Ru(tmm)(CO)₃ → Ru(tmm)(CO)₂* + CO*", "r²SCAN+rVV10": {"reaction_energy_eV": -3.2}, "notes_on_the_results": {"doubts": ["At 250 °C its product mostly falls back."]}}], "notes_on_the_results": {"doubts": ["The bound molecule has a bond far longer than in the gas (Ru–C, by 59%), so it's only loosely called whole. Its binding, and the barriers that count from it, are those of a molecule that has already opened or partly come apart."]}}, "SiO₂": {"cell": "1.45 nm², 101 atoms before the gas, 1×1 k-points and 540 eV", "whole_molecule": {"held_by": "1 hydrogen bond between its O and the face's H", "shortest_distances_Å": {"its O to the face's H": 2.04}, "bader_charge_of_the_bound_molecule_e": 0.04, "binding_energy_eV": {"r²SCAN+rVV10": -0.86, "rev-vdW-DF2": -0.73, "optB88-vdW": -1.06, "HSE06-D3(BJ)": -0.93, "ωB97M-V": -0.89, "spread": "0.33 eV (38%)"}, "vibrations": "calculated", "desorption": {"log10_prefactor_per_second_at_250_C": 17.6, "log10_rate_constant_per_second": {"r²SCAN+rVV10": [8.8, 10.5, 11.6], "rev-vdW-DF2": [10.3, 11.7, 12.7], "optB88-vdW": [6.3, 8.5, 9.9], "HSE06-D3(BJ)": [7.9, 9.8, 11.0], "ωB97M-V": [8.4, 10.2, 11.4], "spread": [4.0, 3.2, 2.8]}}}, "fastest_reaction_by_r²SCAN+rVV10_at_250_C": {"equation": "O–H* + Ru(tmm)(CO)₃ → O–Ru(CO)₃(tmm·H)*", "doubts": ["Some of these results are doubtful; see the notes after them."], "sort": "addition of the face's O–H to its tmm ligand and its Ru", "lengths_at_its_top_Å": {"O–H, parting": 1.51, "H–C, forming": 1.3, "Ru–O, forming": 3.41}, "bader_charge_of_the_gas's_atoms_at_its_end_e": 0.73, "reaction_energy_eV": {"r²SCAN+rVV10": -1.23, "rev-vdW-DF2": -1.05, "optB88-vdW": -1.39, "HSE06-D3(BJ)": -1.19, "ωB97M-V": -1.33, "spread": "0.34 eV (28%)"}, "vibrations": "calculated", "log10_prefactor_per_second_at_250_C": 12.0, "notes_on_the_results": {"doubts": ["By r²SCAN+rVV10 at 250 °C its product mostly falls back, so its rate rests on the assumed further step, and would be higher if that is quicker.", "Its reaction energy is that of a lower form of the product, to which no way was calculated."]}}, "other_reactions": [{"equation": "Ru(tmm)(CO)₃ → Ru(tmm)(CO)₂* + CO", "doubts": ["Some of these results are doubtful; see the notes after them."], "r²SCAN+rVV10": {"reaction_energy_with_the_by_product_in_the_gas_eV": 0.93}, "notes_on_the_results": {"doubts": ["Its saddle is very loose, or another motion's."]}}]}}, "inhibitor_on_the_clean_surfaces": {"Co(0001)": {"cell": "0.84 nm², 64 atoms before the gas, 3×3 k-points and 510 eV", "whole_molecule": {"held_by": "1 bond between its N and the face's Co", "shortest_distances_Å": {"its N to the face's Co": 2.25}, "its_most_stretched_bond": "Si–N, by 5%", "bader_charge_of_the_bound_molecule_e": -0.02, "binding_energy_eV": {"r²SCAN+rVV10": -1.08, "rev-vdW-DF2": -0.84, "optB88-vdW": -0.97, "spread": "0.24 eV (22%)"}, "vibrations": "calculated", "desorption": {"log10_prefactor_per_second_at_250_C": 18.4, "log10_rate_constant_per_second": {"r²SCAN+rVV10": [6.3, 8.7, 10.2], "rev-vdW-DF2": [9.2, 11.0, 12.2], "optB88-vdW": [7.7, 9.8, 11.1], "spread": [2.9, 2.3, 2.0]}}}, "fastest_reaction_by_r²SCAN+rVV10_at_250_C": {"equation": "SiMe₃(NMe₂) → C₅H₁₄NSi* + H*, by C–H scission", "doubts": ["Some of these results are doubtful; see the notes after them."], "sort": "scission of one of its C–H bonds", "lengths_at_its_top_Å": {"C–H, parting": 1.79}, "bader_charge_of_the_gas's_atoms_at_its_end_e": -0.66, "reaction_energy_eV": {"r²SCAN+rVV10": -1.29, "rev-vdW-DF2": -0.97, "optB88-vdW": -0.95, "spread": "0.34 eV (26%)"}, "vibrations": "calculated", "log10_prefactor_per_second_at_250_C": 13.8, "notes_on_the_results": {"doubts": ["By r²SCAN+rVV10 at 250 °C its H could return within a second, so its rate holds only if that H is carried off.", "Its reaction energy is that of a lower form of the product, to which no way was calculated."]}}, "other_reactions": [{"equation": "SiMe₃(NMe₂) → SiMe₃* + NMe₂*", "doubts": ["Some of these results are doubtful; see the notes after them."], "r²SCAN+rVV10": {"reaction_energy_eV": -1.26}, "notes_on_the_results": {"doubts": ["No path was found.", "On its path the molecule comes near its periodic image, so the values include that contact."]}}]}, "SiO₂": {"cell": "1.45 nm², 101 atoms before the gas, 1×1 k-points and 540 eV", "whole_molecule": {"held_by": "1 hydrogen bond between its N and the face's H", "shortest_distances_Å": {"its N to the face's H": 1.61}, "its_most_stretched_bond": "Si–N, by 3%", "bader_charge_of_the_bound_molecule_e": 0.12, "binding_energy_eV": {"r²SCAN+rVV10": -1.08, "rev-vdW-DF2": -1.06, "optB88-vdW": -1.3, "HSE06-D3(BJ)": -1.18, "ωB97M-V": -1.06, "spread": "0.24 eV (22%)"}, "vibrations": "calculated", "desorption": {"log10_prefactor_per_second_at_250_C": 18.4, "log10_rate_constant_per_second": {"r²SCAN+rVV10": [6.5, 8.8, 10.3], "rev-vdW-DF2": [6.8, 9.0, 10.5], "optB88-vdW": [4.0, 6.7, 8.6], "HSE06-D3(BJ)": [5.4, 7.9, 9.6], "ωB97M-V": [6.9, 9.1, 10.6], "spread": [2.9, 2.4, 2.0]}}}, "fastest_reaction_by_r²SCAN+rVV10_at_250_C": {"equation": "O–H* + SiMe₃(NMe₂) → O–SiMe₃* + HNMe₂", "doubts": ["Some of these results are doubtful; see the notes after them."], "sort": "exchange of its NMe₂ with the face's O–H", "lengths_at_its_top_Å": {"O–H, parting": 2.16, "H–N, forming": 1.02, "Si–O, forming": 1.93}, "reaction_energy_with_the_by_product_in_the_gas_eV": {"r²SCAN+rVV10": -0.99, "rev-vdW-DF2": -0.92, "optB88-vdW": -1.02, "HSE06-D3(BJ)": -1.01, "ωB97M-V": -1.0, "spread": "0.10 eV (10%)"}, "desorption_barrier_of_the_by_product_eV": {"r²SCAN+rVV10": 0.51, "rev-vdW-DF2": 0.47, "optB88-vdW": 0.66, "HSE06-D3(BJ)": 0.54, "ωB97M-V": 0.54, "spread": "0.19 eV (37%)"}, "vibrations": "calculated", "log10_prefactor_per_second_at_250_C": 12.1, "notes_on_the_results": {"doubts": ["An approximate top stands in for its transition state, so its rate is rough.", "Its top is a saddle that a separate search of ours found, and wasn't converged again here."]}}}}, "inhibitor_layers": {"Co(0001)": {"form": "a layer of SiC₅H₁₄N from SiMe₃(NMe₂), held by N–Co and C–Co bonds (SiMe₃(NMe₂) → SiC₅H₁₄N* + ½ H₂)", "molecules_in_the_cell": 3, "molecules_per_nm2": 2.0, "height_Å": 5.9, "bonds_to_the_face": {"C–Co": {"for_each_molecule": 3.0, "mean_Å": 2.2}, "N–Co": {"for_each_molecule": 1.0, "mean_Å": 2.1}}, "share_of_the_face_hidden_from_above": 0.81, "widest_opening_from_above_Å": 2.8, "widest_opening_with_one_missing_Å": 6.4, "energy_of_adding_the_first_eV": {"r²SCAN+rVV10": -0.88, "rev-vdW-DF2": -0.63, "optB88-vdW": -0.64, "spread": "0.25 eV (28%)"}, "loss_by_heat": {"equation": "C₅H₁₄NSi* → CH₃* + C₄H₁₁NSi*", "doubts": ["Only the scission of one of each molecule's Si–C bonds was searched. Its other bonds may part far sooner.", "Some of these results are doubtful; see the notes after them."], "reaction_energy_eV": {"r²SCAN+rVV10": 0.1, "rev-vdW-DF2": 0.13, "optB88-vdW": 0.28, "spread": "0.18 eV (180%)"}, "vibrations": "calculated and estimated", "log10_rate_of_crossing_its_top_per_molecule_per_second": {"r²SCAN+rVV10": [0.6, 2.9, 4.4], "rev-vdW-DF2": [1.9, 3.9, 5.3], "optB88-vdW": [0.7, 3.0, 4.5], "spread": [1.3, 1.0, 0.9]}, "notes_on_the_results": {"doubts": ["By r²SCAN+rVV10 at 250 °C its product mostly falls back, so its rate of crossing is an upper limit on its decomposing by this path.", "In C₅H₁₄NSi* → CH₃* + C₄H₁₁NSi* nothing was followed to the gas. Its products lie where the path ended, which may be far above their lowest places. So the molecule may decompose nearly as fast as it crosses that top."]}}}, "SiO₂": {"form": "a layer of SiC₃H₉ from SiMe₃(NMe₂), held by Si–O bonds, in place of some of the face's H (SiMe₃(NMe₂) + H* → SiC₃H₉* + C₂H₇N)", "molecules_in_the_cell": 4, "molecules_per_nm2": 2.8, "height_Å": 3.1, "bonds_to_the_face": {"Si–O": {"for_each_molecule": 1.0, "mean_Å": 1.67}}, "share_of_the_face_hidden_from_above": 0.79, "widest_opening_from_above_Å": 3.2, "widest_opening_with_one_missing_Å": 5.1, "face's_protons_left_in_the_cell": {"O–H": 2}, "energy_of_adding_the_first_eV": {"r²SCAN+rVV10": -1.06, "rev-vdW-DF2": -0.97, "optB88-vdW": -1.11, "HSE06-D3(BJ)": -1.12, "ωB97M-V": -1.06, "spread": "0.15 eV (14%)"}, "loss_by_heat": {"equation": "C₃H₉OSi* + H* → C₃H₁₀OSi", "doubts": ["Some of these results are doubtful; see the notes after them."], "reaction_energy_with_the_by_product_in_the_gas_eV": {"r²SCAN+rVV10": 2.16, "rev-vdW-DF2": 1.95, "optB88-vdW": 2.21, "HSE06-D3(BJ)": 2.31, "ωB97M-V": 2.17, "spread": "0.36 eV (17%)"}, "vibrations": "calculated and estimated", "log10_rate_per_molecule_per_second": {"r²SCAN+rVV10": [-5.6, -1.4, 1.1], "rev-vdW-DF2": [-3.7, -0.4, 1.9], "optB88-vdW": [-6.0, -1.5, 1.2], "HSE06-D3(BJ)": [-7.2, -2.5, 0.2], "ωB97M-V": [-5.7, -1.7, 0.8], "spread": [3.5, 2.1, 1.7]}, "notes_on_the_results": {"doubts": ["Its top has no imaginary vibration among the atoms that were moved, so it's very flat, or needs more of the face to move.", "A path with a saddle 0.28 eV lower was passed over, for its poorer product or its other stages.", "The step C₃H₉OSi* + H* → C₃H₁₀OSi uses up a cell's 2 remaining acidic H, so by itself it can take at most 2 of its 4 molecules, and only thins the layer.", "The layer is crowded, in that its weakest molecule gains 0.4 eV less than a lone one in r²SCAN+rVV10. Any one molecule's loss can relieve that, so a fast loss may only thin the layer."]}}, "loss_by_H₂": {"equation": "C₃H₉Si* + H₂ → C₃H₁₀Si + H*", "doubts": ["Some of these results are doubtful; see the notes after them."], "reaction_energy_with_the_by_product_in_the_gas_eV": {"rev-vdW-DF2": 1.13, "optB88-vdW": 1.4, "HSE06-D3(BJ)": 1.21, "ωB97M-V": 1.29}, "vibrations": "calculated", "log10_rate_per_molecule_per_second": {"rev-vdW-DF2": [-24.9, -19.4, -15.7], "optB88-vdW": [-25.6, -20.0, -16.1], "HSE06-D3(BJ)": [-25.7, -16.2], "ωB97M-V": [-27.4, -21.4, -17.4]}, "notes_on_the_results": {"doubts": ["The layer is crowded, in that its weakest molecule gains 0.4 eV less than a lone one in r²SCAN+rVV10. Any one molecule's loss can relieve that, so a fast loss may only thin the layer."]}}}}, "precursor_on_a_full_layer": {"Co(0001)": {"note": "These take the layer as given, though r²SCAN+rVV10 doesn't show it to stay at 150 or 250 or 350 °C.", "cell": "1.47 nm², with 175 atoms in the slab and its layer, 2×2 k-points and a cutoff of 540 eV", "doubts": ["Some of these results are doubtful; see the notes after them."], "not_searched": ["No attack on the inhibitor was searched, since none of the usual sorts suits it and this precursor."], "whole_molecule": {"held_by": "no bond or hydrogen bond, going by distances", "shortest_distances_Å": {"its C to an inhibitor's H": 2.57}, "height_of_its_Ru_above_the_undisturbed_layer's_highest_heavy_atom_Å": 0.4, "bader_charge_of_the_bound_molecule_e": -0.04, "binding_energy_eV": {"r²SCAN+rVV10": -0.69, "rev-vdW-DF2": -0.57, "optB88-vdW": -0.85, "spread": "0.28 eV (41%)"}, "vibrations": "estimated", "desorption": {"log10_prefactor_per_second_at_250_C": 17.6, "log10_rate_constant_per_second": {"r²SCAN+rVV10": [10.7, 12.0, 12.9], "rev-vdW-DF2": [12.1, "at once", "at once"], "optB88-vdW": [8.8, 10.5, 11.6], "spread": [3.3, null, null]}}}, "notes_on_the_results": {"doubts": ["The whole precursor also has a lower state between the inhibitors. The rates don't wait in it, and so may be too high where it's cool."]}}, "SiO₂": {"note": "These take the layer as given, though r²SCAN+rVV10 doesn't show it to stay at 350 °C.", "cell": "1.45 nm², with 149 atoms in the slab and its layer, 1×1 k-points and a cutoff of 540 eV", "not_searched": ["No attack on the inhibitor was searched, since none of the usual sorts suits it and this precursor."], "whole_molecule": {"held_by": "no bond or hydrogen bond, going by distances", "shortest_distances_Å": {"its O to the face's Si": 3.42}, "height_of_its_Ru_above_the_undisturbed_layer's_highest_heavy_atom_Å": 1.5, "bader_charge_of_the_bound_molecule_e": -0.02, "binding_energy_eV": {"r²SCAN+rVV10": -0.53, "rev-vdW-DF2": -0.45, "optB88-vdW": -0.72, "HSE06-D3(BJ)": -0.57, "ωB97M-V": -0.59, "spread": "0.27 eV (51%)"}, "vibrations": "estimated", "desorption": {"log10_rate_constant_per_second": {"r²SCAN+rVV10": [12.6, "at once", "at once"], "rev-vdW-DF2": ["at once", "at once", "at once"], "optB88-vdW": [10.3, 11.7, 12.6], "HSE06-D3(BJ)": [12.1, "at once", "at once"], "ωB97M-V": [11.8, 12.9, "at once"]}}}, "other_reactions": [{"equation": "O–H* + Ru(tmm)(CO)₃ → O–Ru(CO)₃(tmm·H)*", "doubts": ["Some of these results are doubtful; see the notes after them."], "r²SCAN+rVV10": {"reaction_energy_eV": 1.49}, "notes_on_the_results": {"doubts": ["At 250 °C its product mostly falls back.", "Its saddle wasn't followed down to the reactants and the products."]}}]}}, "precursor_on_a_layer_with_one_molecule_missing": {"Co(0001)": {"note": "These take the layer as given, though r²SCAN+rVV10 doesn't show it to stay at 150 or 250 or 350 °C.", "cell": "1.47 nm², with 154 atoms in the slab and its layer, 2×2 k-points and a cutoff of 540 eV", "not_searched": ["No attack on the inhibitor was searched, since none of the usual sorts suits it and this precursor."], "whole_molecule": {"held_by": "bonding of its C to the face's Co and bonding of its Ru to the face's Co", "shortest_distances_Å": {"its Ru to the face's Co": 2.47, "its C to the face's Co": 1.85}, "height_of_its_Ru_above_the_undisturbed_layer's_highest_heavy_atom_Å": -3.1, "bader_charge_of_the_bound_molecule_e": -1.46, "binding_energy_eV": {"r²SCAN+rVV10": -3.13, "rev-vdW-DF2": -2.84}, "vibrations": "estimated", "desorption": {"log10_prefactor_per_second_at_250_C": 18.6, "log10_rate_constant_per_second": {"r²SCAN+rVV10": [-18.4, -11.3, -6.5], "rev-vdW-DF2": [-15.0, -8.5, -4.2], "optB88-vdW": [-14.8, -8.4, -4.1], "spread": [3.6, 2.9, 2.4]}}}, "fastest_reaction_by_r²SCAN+rVV10_at_250_C": {"equation": "Ru(tmm)(CO)₃ → C₇H₅O₃Ru* + H*, by C–H scission", "doubts": ["Its product was made from a whole precursor that had reached the metal, by moving one H atom, and no path to that form was searched.", "Some of these results are doubtful; see the notes after them."], "sort": "scission of one of its C–H bonds", "lengths_at_its_top_Å": {"C–H, parting": 1.74}, "reaction_energy_eV": {"r²SCAN+rVV10": -3.0, "rev-vdW-DF2": -2.79, "optB88-vdW": -2.73, "spread": "0.27 eV (9%)"}, "vibrations": "estimated", "log10_prefactor_per_second_at_250_C": 12.8, "notes_on_the_results": {"doubts": ["By r²SCAN+rVV10 at 250 °C its H could return within a second, so its rate holds only if that H is carried off.", "Its saddle wasn't followed down to the reactants and the products."]}}}, "SiO₂": {"note": "These take the layer as given, though r²SCAN+rVV10 doesn't show it to stay at 350 °C.", "cell": "1.45 nm², with 137 atoms in the slab and its layer, 1×1 k-points and a cutoff of 540 eV", "not_searched": ["No attack on the inhibitor was searched, since none of the usual sorts suits it and this precursor."], "whole_molecule": {"held_by": "no bond or hydrogen bond, going by distances", "shortest_distances_Å": {"its H to the face's Si": 3.04}, "height_of_its_Ru_above_the_undisturbed_layer's_highest_heavy_atom_Å": 0.5, "bader_charge_of_the_bound_molecule_e": -0.01, "binding_energy_eV": {"r²SCAN+rVV10": -0.66, "rev-vdW-DF2": -0.52, "optB88-vdW": -0.85, "HSE06-D3(BJ)": -0.64, "ωB97M-V": -0.72, "spread": "0.33 eV (50%)"}, "vibrations": "estimated", "desorption": {"log10_prefactor_per_second_at_250_C": 17.6, "log10_rate_constant_per_second": {"r²SCAN+rVV10": [11.0, 12.3, "at once"], "rev-vdW-DF2": [12.6, "at once", "at once"], "optB88-vdW": [8.8, 10.5, 11.6], "HSE06-D3(BJ)": [12.4, "at once"], "ωB97M-V": [10.4, 11.8, 12.7]}}}, "fastest_reaction_by_r²SCAN+rVV10_at_250_C": {"equation": "O–H* + Ru(tmm)(CO)₃ → O–Ru(CO)₃(tmm·H)*", "doubts": ["Some of these results are doubtful; see the notes after them."], "sort": "addition of the face's O–H to its tmm ligand and its Ru", "lengths_at_its_top_Å": {"O–H, parting": 1.6, "H–C, forming": 1.22, "Ru–O, forming": 3.1}, "reaction_energy_eV": {"rev-vdW-DF2": 0.03, "optB88-vdW": -0.38, "HSE06-D3(BJ)": -0.05, "ωB97M-V": -0.35}, "vibrations": "estimated", "log10_prefactor_per_second_at_250_C": 12.5, "notes_on_the_results": {"doubts": ["By r²SCAN+rVV10 at 250 °C its product mostly falls back, so its rate rests on the assumed further step, and would be higher if that is quicker."]}}, "other_reactions": [{"equation": "Ru(tmm)(CO)₃ → Ru(tmm)(CO)₂* + CO", "r²SCAN+rVV10": {"reaction_energy_with_the_by_product_in_the_gas_eV": 1.1}}]}}, "comparison": {"about": "These are calculated steps on ideal slabs, and no forecast of whether or where a film grows, even where the methods agree. A rule that we built on such steps called 22 of 50 published cases of selective deposition rightly (44%), where always saying “no selectivity” gets 25. What follows comes from the same states as the rates above. The precursor's uptake is how often an empty site gains it for at least a second. Where the bound molecule stays that long, every collision is assumed to count, less any that a calculated saddle before that state turns back. Otherwise it's the collisions times the chance of its likeliest reaction that leaves its central atom there. It has a range where a product can fall back or carry that atom off, or where the whole molecule, if it ignored its neighbours, would fill most sites but leaves within a second, as the further step that uses that state up takes a second or no time. Where r²SCAN+rVV10 has a by-product leave within that second, its calculated exit is the further step, and gives no range. By our own criterion the inhibitor stays where a lone molecule takes the layer's form within 100 s at 100 Pa, and then can't return to the gas within a second. A form that loses an H to a metal, or an acidic one to a bare metallic nitride's N or a metal's adsorbed O (whose hop to the metal is assumed), stays instead unless it's over 0.2 eV uphill in free energy, with that H adsorbed or gone as H₂ at 0.1 Pa, and always where we lack the H's energy. The layer is then taken to be complete, unless heat removes one of its molecules, or takes one over the top of a scission on a metal (other than a β hydrogen's), within a second, which may only thin it, and the precursor then has no rate. Nor has it where a form that wouldn't last crosses such a top, or loses one of two fragments other than H, sooner than it returns to the gas. Otherwise, where no form stays the surface is taken to be clean, though a few molecules may still break there, and where only another form does, whose layer wasn't calculated, the precursor has no rate. A layer is full by our own cut-off on what a further molecule gains, and a missing molecule's site is as it was before the inhibitor came. Further bonds, cross-links and reactions of a molecule's leftover ligands are left out, and only a few sorts of loss were searched. A form that has given off a by-product is assumed not to return, though on a hydroxylated oxide it might, by taking a neighbouring OH's proton.", "the_inhibitor's_fate": {"Co(0001)": {"note": "These leave out a possible way of decomposing, which wasn't searched.", "r²SCAN+rVV10": ["thins or decomposes", "thins or decomposes", "thins or decomposes"], "rev-vdW-DF2": ["thins or decomposes", "thins or decomposes", "has no known fate (its layer's energies and a lone molecule's disagree)"], "optB88-vdW": ["thins or decomposes", "thins or decomposes", "has no known fate (its layer's energies and a lone molecule's disagree)"]}, "SiO₂": {"r²SCAN+rVV10": ["stays", "stays", "is thinned by heat"], "rev-vdW-DF2": ["stays", "stays", "is thinned by heat"], "optB88-vdW": ["stays", "stays", "is thinned by heat"], "HSE06-D3(BJ)": ["stays", "stays", "is thinned by heat"], "ωB97M-V": ["stays", "stays", "is thinned by heat"]}}, "log10_of_the_precursor's_uptake_on_Co(0001)_over_that_on_SiO₂": {"without the inhibitor": {"r²SCAN+rVV10": [7.6, 8.0, "7.0 to 9.6"], "rev-vdW-DF2": [8.5, "7.9 to 9.6", "7.5 to 11.0"], "optB88-vdW": [4.5, "4.7 to 6.4", "4.8 to 8.3"], "spread": [4.0, 3.3, 2.7]}}, "at_250_C": {"the inhibitor": "By r²SCAN+rVV10, on Co(0001) the inhibitor thins or decomposes, and on SiO₂ it stays. On Co(0001) the layer's form lasts only if the H that it loses is carried off. On Co(0001) heat breaks up a better-held molecule of the layer in very roughly 10^-3 s (C₅H₁₄NSi* → CH₃* + C₄H₁₁NSi*, +0.1 eV), though its fragments may rejoin. What that leaves can differ from the calculated gap. On SiO₂ the inhibitor's own barrier is rough, as its top is no saddle. On SiO₂ heat removes a better-held molecule of the layer in very roughly 10^1 s (C₃H₉OSi* + H* → C₃H₁₀OSi, +2.2 eV), but that uses up the acidic H, and so only thins it. What that leaves can differ from the calculated gap. On SiO₂ one more molecule would still lower the free energy, by about 0.5 eV. On SiO₂ our full layer is denser than most measured trimethylsilyl layers on silica, so a real one may block far less.", "without the inhibitor": "By r²SCAN+rVV10, on Co(0001) the precursor binds by 3.0 eV and stays, and is assumed to be taken up at every collision, which is an upper limit, as any barrier on its way in is left out. On Co(0001) its bound state already has a bond far longer than in the gas, and so is partly reacted. On SiO₂ the precursor is taken up by reacting (O–H* + Ru(tmm)(CO)₃ → O–Ru(CO)₃(tmm·H)*), at about 10^-4 s⁻¹. Its calculated uptake is at least tenfold faster on Co(0001) by all 3 methods."}}}